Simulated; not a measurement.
{"formula": "CaFe5As3", "space_group": "P2_1/m", "property": "Bader charges", "method": {"name": "r²SCAN, with Bader's analysis of the density", "program": "our DFT code", "known_error": "In our tests on over 100 crystals, our DFT code's and VASP's mean charges of an element differed by 0.01 e in the median, and by about 0.3 e at most, in perchlorates, where our DFT code's match a calculation with all the electrons."}, "notes": ["Sites are numbered by element in the order of the structure's list, and are given only where an element's atoms differ by 0.05 e or more.", "A Bader charge is not an oxidation state: in a salt it's usually smaller, and in an alloy it also counts how the atoms share the space.", "Our own script averages the atoms' charges, and gives any maximum of the density on a bond between two like atoms of a non-metal or metalloid to those atoms.", "Electrons between the atoms, as in an electride, count as an atom's unless the density has a maximum there.", "The remaining notes are on the crystal's structure and ground state.", "r²SCAN puts the magnetic metals Cr, Fe and Co too low in energy beside many of their compounds, so one that has been made can seem unstable, most of all where that element is among its competing phases.", "r²SCAN can give a metal moments that are too large, or that the real one lacks, and can choose the wrong order."], "values": {"mean_charges_e": {"Ca": 1.35, "Fe": 0.4, "As": -1.12}, "charges_of_unlike_sites_e": {"Fe1": 0.36, "Fe2": 0.33, "Fe3": 0.37, "Fe4": 0.62, "Fe5": 0.33, "As1": -1.1, "As2": -1.09, "As3": -1.16}, "mean_basin_volumes_Å3": {"Ca": 12.3, "Fe": 12.5, "As": 20.5}}, "structure": {"cell": {"a": 7.256, "b": 3.757, "c": 10.166, "beta": 100.2}, "sites": [["Ca", "2e", 0.1909, 0.25, 0.2745], ["Fe", "2e", 0.1015, 0.25, 0.5979], ["Fe", "2e", 0.3805, 0.25, 0.0063], ["Fe", "2e", 0.4499, 0.25, 0.5912], ["Fe", "2e", 0.6876, 0.25, 0.2468], ["Fe", "2e", 0.8709, 0.25, 0.9958], ["As", "2e", 0.1007, 0.25, 0.8397], ["As", "2e", 0.568, 0.25, 0.832], ["As", "2e", 0.7542, 0.25, 0.5041]], "relaxed_in": "r²SCAN", "starting_structure": "a measured one from the Crystallography Open Database"}, "ground_state": {"method": "r²SCAN", "program": "our DFT code", "energy_above_hull_meV_per_atom": 41, "magnetic_order": "ferrimagnetic"}, "run_times": {"this_property": ["Our DFT code, r²SCAN single point with Bader charges (18 atoms, 336 k-points, spin-polarised): 1.8 min on 16 vCPUs (AMD EPYC)."]}}